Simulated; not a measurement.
{"formula": "Pr2BiO2", "space_group": "I4/mmm", "property": "plasma frequency and Fermi velocity", "method": {"name": "r²SCAN", "program": "Our DFT code and BoltzTraP2 26.3.1", "known_error": "In our tests on 28 metals, its plasma frequencies missed the measured ones by 13% in the median and were mostly too high, most of all in the magnets Fe and FeSn, at 1.7 and 2.6 times the measured."}, "notes": ["BoltzTraP2 interpolated the bands from 525 irreducible k-points. The sums over the Fermi surface are at 300 K, without spin–orbit coupling. The plasma frequency is Drude's, unscreened. All electrons are taken to have one mean free path λ, which isn't calculated. Correlations that make electrons heavier are left out.", "The remaining notes are on the crystal's structure and ground state.", "Pr is calculated as trivalent, with its 4f electrons held in the core, so their moment and levels are left out. Its PAW file is pslibrary's, regenerated with an added f projector that was set by agreement with VASP.", "The ground state's values with spin–orbit coupling are our DFT code's without it, plus the changes that VASP finds in r²SCAN, since our DFT code can't add it with our PAW files that hold 4f electrons in the core."], "structure": {"cell": {"a": 4.046, "c": 14.095}, "sites": [["Pr", "4e", 0, 0, 0.3353], ["Bi", "2a", 0, 0, 0], ["O", "4d", 0, 0.5, 0.25]], "relaxed_in": "r²SCAN", "starting_structure": "a calculated one from the Materials Project"}, "values": {"plasma_frequency_eV": 4.29, "rms_fermi_velocity_1e5_m_per_s": 10.8, "resistivity_times_mean_free_path_1e-16_ohm_m2": 28.8, "lowest_plasma_frequency_eV": 0.22, "highest_plasma_frequency_eV": 5.25, "resistivity_times_mean_free_path_along_best_axis_1e-16_ohm_m2": 19.2, "resistivity_times_mean_free_path_along_worst_axis_1e-16_ohm_m2": null}, "ground_state": {"method": "r²SCAN", "program": "our DFT code", "energy_above_hull_meV_per_atom": 0, "magnetic_order_without_4f_moments": "none"}, "notes_on_the_results": {"notes": ["The plasma frequency is 5.25 eV in the ab plane and 0.22 along c, with a root mean square of 4.29.", "The resistivity times λ is 19.2 × 10⁻¹⁶ Ω m² in the ab plane and 9600 along c, with a harmonic mean of 28.8. A product of over 999 isn't given as a value, since it is only rough, and the k-mesh's noise can make it far too low."]}, "run_times": {"this_property": ["Our DFT code, r²SCAN single point with band energies, 4 runs (5 atoms, 400 k-points): from 8 s (bands at 87 k-points) to 20 s (bands at 320 k-points) on 4 vCPUs (AMD EPYC), summing to 56 s.", "Our DFT code, r²SCAN single point with band energies (5 atoms, 400 k-points, bands at 525 k-points): 7 s on 16 vCPUs (AMD EPYC).", "BoltzTraP2, band interpolation and Boltzmann transport, 3 runs (5 atoms, 2 bands): from 5 s (87 irreducible k-points) to 9 s (525 irreducible k-points) on 4 vCPUs, summing to 20 s.", "Together these used 6.9 vCPU-minutes."]}}